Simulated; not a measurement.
{"formula": "NaCl·2H2O", "space_group": "P2_1/c", "property": "phonon spectrum", "method": {"name": "harmonic phonons by finite displacements in r²SCAN+rVV10", "program": "The DFT code for the forces and phonopy 4.13 for the interpolation, with our own scripts for the force constants and sums", "known_error": "In our tests of r²SCAN on insulators without moments, the highest optical frequency at Γ, without any longitudinal shift, was typically 1.3% from the measured one (91 crystals) and the entropy at 298 K 1.2% (62), with nine in ten within about 6 and 4%, but one soft polar mode was 30% too low."}, "notes": ["The force constants are from frozen waves at 8 distinct wavevectors, on a superlattice that is at least 12 Å across.", "The LO–TO splitting is from Born charges and ε∞ found by perturbation theory with r²SCAN.", "The optical frequencies at Γ are without the shift of the longitudinal modes.", "The sums over the modes are given whether or not the crystal survives to each temperature, and leave out anharmonicity and thermal expansion.", "An instability between the calculated wavevectors could be missed, as could a weak one to a uniform strain.", "The Debye temperature is that of a Debye spectrum with the same mean frequency, and can lie far from the usual one, which rests on the sound waves.", "The dispersion's lines are in the reciprocal axes of the conventional cell, and run from Γ up to the wave that doubles the primitive cell. A point with * is interpolated, which is least sure for the lowest branches, and can make a real mode imaginary. At ζ = 0 the longitudinal modes have their shift for that direction. Only the lowest and the highest modes are listed, and … stands for the rest.", "Wavevectors q are in the reciprocal axes of the conventional cell.", "The remaining notes are on the crystal's structure and ground state.", "The gap in r²SCAN+rVV10 is typically 20 to 30% too narrow, by our tests."], "caution": "Some of these results are doubtful; see the notes after them.", "values": {"has_imaginary_modes": false, "highest_frequency_cm-1": 3690, "optical_frequencies_at_gamma_cm-1": [59, 59, 77, 77, 86, 89, 89, 91, 114, 116, 117, 120, 129, 132, 136, 140, 143, 146, 152, 153, 164, 167, 170, 180, 186, 189, 195, 203, 208, 214, 215, 216, 222, 223, 232, 234, 234, 253, 253, 262, 264, 287, 287, 288, 294, 420, 427, 439, 453, 454, 477, 492, 513, 520, 538, 539, 541, 573, 578, 589, 595, 601, 602, 637, 638, 660, 676, 677, 696, 1606, 1606, 1646, 1649, 1651, 1655, 1672, 1674, 3501, 3502, 3505, 3507, 3511, 3525, 3531, 3533, 3549, 3550, 3580, 3597, 3657, 3658, 3667, 3673], "highest_longitudinal_frequency_at_gamma_cm-1": 3690, "frequencies_at_zone_boundary_cm-1": {"q = (0, 1/2, 0)": [34, 34, 39, 39, 75, 75, 76, 76, 94, 94, 101, 101, 114, 114, 121, 121, 131, 131, 141, 141, 150, 150, 162, 162, 172, 172, 186, 186, 192, 192, 209, 209, 210, 210, 223, 223, 231, 231, 236, 236, 257, 257, 264, 264, 286, 286, 292, 292, 424, 424, 456, 456, 468, 468, 512, 512, 530, 530, 536, 536, 576, 576, 592, 592, 603, 603, 643, 643, 669, 669, 701, 701, 1606, 1606, 1648, 1648, 1655, 1655, 1673, 1673, 3501, 3501, 3506, 3506, 3525, 3525, 3532, 3532, 3549, 3549, 3598, 3598, 3657, 3657, 3672, 3672], "q = (1/2, 0, 0)": [35, 49, 67, 76, 80, 84, 88, 88, 94, 102, 102, 102, 111, 111, 114, 120, 135, 139, 140, 147, 149, 152, 156, 156, 169, 170, 176, 177, 188, 200, 203, 208, 209, 214, 217, 220, 224, 233, 234, 237, 256, 257, 258, 263, 284, 291, 293, 295, 410, 417, 432, 434, 461, 486, 493, 498, 513, 521, 557, 562, 565, 577, 587, 593, 595, 605, 615, 637, 678, 679, 689, 694, 1611, 1611, 1642, 1652, 1652, 1657, 1674, 1681, 3505, 3505, 3507, 3507, 3514, 3526, 3532, 3536, 3550, 3550, 3583, 3590, 3657, 3660, 3669, 3689], "q = (0, 1/2, 1/2)": [50, 50, 74, 74, 75, 75, 77, 77, 96, 96, 109, 109, 111, 111, 116, 116, 132, 132, 133, 133, 157, 157, 160, 160, 174, 174, 181, 181, 193, 193, 197, 197, 212, 212, 218, 218, 230, 230, 231, 231, 259, 259, 262, 262, 288, 288, 291, 291, 416, 416, 419, 419, 484, 484, 499, 499, 538, 538, 568, 568, 570, 570, 590, 590, 600, 600, 611, 611, 676, 676, 705, 705, 1612, 1612, 1641, 1641, 1656, 1656, 1676, 1676, 3508, 3508, 3508, 3508, 3520, 3520, 3535, 3535, 3549, 3549, 3594, 3594, 3659, 3659, 3672, 3672], "q = (0, 0, 1/2)": [53, 53, 62, 62, 76, 76, 78, 78, 97, 97, 103, 103, 112, 112, 122, 122, 128, 128, 134, 134, 161, 161, 166, 166, 170, 170, 177, 177, 192, 192, 201, 201, 212, 212, 218, 218, 231, 231, 233, 233, 254, 254, 262, 262, 288, 288, 292, 292, 411, 411, 427, 427, 479, 479, 502, 502, 549, 549, 557, 557, 573, 573, 590, 590, 599, 599, 614, 614, 676, 676, 702, 702, 1613, 1613, 1641, 1641, 1656, 1656, 1676, 1676, 3508, 3508, 3512, 3512, 3517, 3517, 3534, 3534, 3549, 3549, 3593, 3593, 3659, 3659, 3673, 3673], "q = (1/2, 0, 1/2)": [56, 56, 60, 60, 80, 80, 90, 90, 97, 97, 105, 105, 113, 113, 122, 122, 130, 130, 140, 140, 153, 153, 161, 161, 169, 169, 182, 182, 192, 192, 198, 198, 211, 211, 216, 216, 231, 231, 237, 237, 256, 256, 262, 262, 287, 287, 294, 294, 418, 418, 439, 439, 469, 469, 500, 500, 525, 525, 568, 568, 576, 576, 595, 595, 601, 601, 622, 622, 680, 680, 705, 705, 1604, 1604, 1646, 1646, 1657, 1657, 1674, 1674, 3504, 3504, 3513, 3513, 3518, 3518, 3537, 3537, 3552, 3552, 3598, 3598, 3658, 3658, 3668, 3668], "q = (1/2, 1/2, 0)": [58, 58, 68, 68, 80, 80, 91, 91, 95, 95, 103, 103, 112, 112, 122, 122, 126, 126, 139, 139, 150, 150, 158, 158, 171, 171, 181, 181, 194, 194, 205, 205, 210, 210, 216, 216, 227, 227, 236, 236, 259, 259, 262, 262, 285, 285, 297, 297, 407, 407, 435, 435, 469, 469, 500, 500, 513, 513, 564, 564, 571, 571, 592, 592, 596, 596, 627, 627, 686, 686, 688, 688, 1611, 1611, 1646, 1646, 1656, 1656, 1678, 1678, 3503, 3503, 3508, 3508, 3518, 3518, 3535, 3535, 3550, 3550, 3587, 3587, 3658, 3658, 3679, 3679], "q = (1/2, 1/2, 1/2)": [63, 63, 73, 73, 78, 78, 81, 81, 98, 98, 104, 104, 107, 107, 119, 119, 133, 133, 147, 147, 152, 152, 160, 160, 167, 167, 182, 182, 188, 188, 195, 195, 215, 215, 217, 217, 226, 226, 241, 241, 259, 259, 262, 262, 288, 288, 291, 291, 418, 418, 439, 439, 465, 465, 500, 500, 529, 529, 568, 568, 574, 574, 596, 596, 604, 604, 615, 615, 681, 681, 706, 706, 1604, 1604, 1644, 1644, 1659, 1659, 1673, 1673, 3503, 3503, 3514, 3514, 3515, 3515, 3539, 3539, 3553, 3553, 3597, 3597, 3659, 3659, 3667, 3667]}, "dispersion_cm-1": {"(ζ, 0, 0)": {"ζ = 0": [0, 0, 0, 59, 59, 77, 77, 86, 89, 89, 91, 114, 116, 117, 123, 129, 132, "…", 3599, 3657, 3658, 3667, 3690], "ζ = 1/4*": [25, 28, 61, 70, 72, 76, 81, 85, 86, 90, 98, 109, 110, 113, 120, "…", 3594, 3657, 3659, 3668, 3690], "ζ = 1/2": [35, 49, 67, 76, 80, 84, 87, 88, 95, 102, 102, 102, 111, 111, 114, "…", 3590, 3657, 3660, 3669, 3689]}, "(0, ζ, 0)": {"ζ = 0": [0, 0, 0, 59, 61, 77, 77, 86, 89, 89, 95, 114, 116, 117, 120, 129, 136, "…", 3599, 3657, 3658, 3672, 3673], "ζ = 1/4*": [16, 20, 39, 51, 54, 77, 79, 84, 90, 94, 104, 106, 110, 119, 121, "…", 3599, 3657, 3658, 3672, 3673], "ζ = 1/2": [34, 34, 39, 39, 75, 75, 76, 76, 94, 94, 101, 101, 115, 115, 121, 121, 131, 131, 141, 141, 150, 150, 162, 162, 172, 172, 186, 186, 192, 192, "…", 3532, 3532, 3549, 3549, 3598, 3598, 3657, 3657, 3672, 3672]}, "(0, 0, ζ)": {"ζ = 0": [0, 0, 0, 59, 59, 77, 77, 86, 89, 89, 91, 114, 116, 117, 123, 129, 132, 140, "…", 3610, 3657, 3658, 3667, 3681], "ζ = 1/4*": [29, 32, 63, 63, 64, 76, 76, 80, 85, 93, 95, 111, 111, 115, 119, "…", 3603, 3658, 3659, 3669, 3678], "ζ = 1/2": [53, 53, 62, 62, 76, 76, 78, 78, 97, 97, 103, 103, 112, 112, 122, 122, 128, 128, 134, 134, 161, 161, 166, 166, 170, 170, 177, 177, 192, 192, "…", 3534, 3534, 3549, 3549, 3593, 3593, 3659, 3659, 3673, 3673]}}, "density_of_states": {"bin_width_cm-1": 200, "percent_of_modes": [32, 18, 18, 7, 0, 0, 0, 0, 8, 0, 0, 0, 0, 0, 0, 0, 0, 12, 4]}, "mean_frequency_cm-1": 955, "mean_frequency_by_element_cm-1": {"Na": 186, "O": 359, "H": 1651, "Cl": 130}, "debye_temperature_of_the_mean_frequency_K": 1832, "widest_gap_cm-1": 1820, "branch_groups": [{"branches": 40, "range_cm-1": [0, 246], "kinetic_energy_percent": {"O": 43, "Cl": 29, "Na": 22}}, {"branches": 4, "range_cm-1": [253, 266], "kinetic_energy_percent": {"O": 56, "Na": 31}}, {"branches": 4, "range_cm-1": [284, 298], "kinetic_energy_percent": {"O": 47, "Na": 42}}, {"branches": 20, "range_cm-1": [405, 648], "kinetic_energy_percent": {"H": 94}}, {"branches": 4, "range_cm-1": [660, 707], "kinetic_energy_percent": {"H": 94}}, {"branches": 2, "range_cm-1": [1604, 1614], "kinetic_energy_percent": {"H": 93}}, {"branches": 4, "range_cm-1": [1640, 1662], "kinetic_energy_percent": {"H": 93}}, {"branches": 2, "range_cm-1": [1670, 1681], "kinetic_energy_percent": {"H": 94}}, {"branches": 8, "range_cm-1": [3501, 3540], "kinetic_energy_percent": {"H": 95}}, {"branches": 2, "range_cm-1": [3548, 3553], "kinetic_energy_percent": {"H": 93}}, {"branches": 2, "range_cm-1": [3580, 3624], "kinetic_energy_percent": {"H": 93}}, {"branches": 2, "range_cm-1": [3657, 3660], "kinetic_energy_percent": {"H": 94}}, {"branches": 2, "range_cm-1": [3667, 3690], "kinetic_energy_percent": {"H": 94}}], "zero_point_energy_meV_per_atom": 177.6, "vibrational_free_energy_meV_per_atom": {"50 K": 177, "100 K": 175, "200 K": 166, "298 K": 149, "600 K": 71, "1000 K": -77}, "vibrational_entropy_J_per_K_mol_atoms": {"50 K": 1.8, "100 K": 5.7, "200 K": 13.0, "298 K": 18.6, "600 K": 30.5, "1000 K": 40.3}, "isochoric_heat_capacity_J_per_K_mol_atoms": {"50 K": 3.6, "100 K": 8.0, "200 K": 12.9, "298 K": 15.3, "600 K": 18.4, "1000 K": 20.3}, "isochoric_specific_heat_at_298_K_J_per_g_K": 1.3, "mean_on_site_force_constant_N_per_m": {"Na": 57, "O": 558, "H": 272, "Cl": 45}, "rms_displacement_along_one_axis_at_298_K_Å": {"Na": 0.16, "O": 0.17, "H": 0.222, "Cl": 0.163}, "rms_displacement_along_one_axis_at_0_K_Å": {"Na": 0.073, "O": 0.081, "H": 0.156, "Cl": 0.068}, "rms_displacement_by_axis_at_298_K_Å": {"Na": {"a": 0.167, "b": 0.154, "c": 0.155}, "O": {"a": 0.172, "b": 0.171, "c": 0.174}, "H": {"a": 0.215, "b": 0.231, "c": 0.227}, "Cl": {"a": 0.159, "b": 0.17, "c": 0.155}}}, "structure": {"cell": {"a": 6.281, "b": 10.021, "c": 6.423, "beta": 115.24}, "sites": [["Na", "4e", 0.0183, 0.1692, 0.4535], ["O", "4e", 0.2156, 0.6785, 0.8296], ["O", "4e", 0.2319, 0.0101, 0.7345], ["H", "4e", 0.2248, 0.5874, 0.7798], ["H", "4e", 0.2527, 0.0418, 0.8856], ["H", "4e", 0.3744, 0.6955, 0.9451], ["H", "4e", 0.386, 0.5212, 0.2536], ["Cl", "4e", 0.2904, 0.122, 0.2159]], "relaxed_in": "r²SCAN+rVV10", "starting_structure": "a measured one from the Crystallography Open Database"}, "ground_state": {"method": "r²SCAN+rVV10", "program": "dft", "energy_above_hull_meV_per_atom": 6, "magnetic_order": "none"}, "notes_on_the_results": {"notes": ["The zone's boundary is listed only where a wave doubles the cell. The softest mode there has 37% of its kinetic energy on Cl, 33% on O and 25% on Na, and moves the atoms mostly along a.", "The displacements are rough, since they rest on long waves that slide layers, chains or molecules past one another."]}, "run_times": {"this_property": ["r²SCAN+rVV10 single point, 219 runs: from 6 s (32 atoms, 32 k-points) to 18 s (64 atoms, 16 k-points) on 16 vCPUs, summing to 47 min.", "r²SCAN DFPT permittivity and Born charges with their ground state (32 atoms, 32 k-points, further k-points of its own for the field's response): 18 s on 16 vCPUs (AMD EPYC).", "phonopy, phonon spectrum and thermal properties from given force constants (32 atoms): 8 s on 4 vCPUs (AMD EPYC).", "phonopy, phonon density of states from given force constants (32 atoms): 4 s on 4 vCPUs (AMD EPYC).", "phonopy, phonon dispersion from given force constants (32 atoms): 2 s on 4 vCPUs (AMD EPYC).", "Together these used 13 vCPU-hours."]}}